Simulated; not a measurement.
{"formula": "Gd3BiO3", "space_group": "C2/m", "property": "core-level binding energy in X-ray photoemission", "of": {"line": "O 1s"}, "method": {"name": "HSE06 without the valence electrons' spin–orbit coupling, with a core electron taken out of one atom in a supercell of 56 atoms, and the valence electrons relaxed (ΔSCF)", "program": "dft", "known_error": "In our tests without moments, this calculation in HSE06 missed 25 measured lines of B to Ti by 0.45 eV on average, mostly on the low side."}, "notes": ["The spins were started in the crystal's antiferromagnetic order.", "The hole leaves the supercell charged. The DFT code adds 0.13 eV for its periodic images, with the electrons' permittivity of 9.6 to 32.0 that it gives in PBEsol.", "Counted from the valence band's top, an energy tells as much of that top as of the atom's charge, and a spectrum that is counted from the Fermi level would lie higher.", "If the valence band's top is mainly of the p states of Bi, spin–orbit coupling would raise it, and the energy with it, by tenths of an eV.", "The sites of O are numbered as the structure lists them, and a value without a site is the mean over its atoms.", "The energies are the calculation's own, with no measured line to set their scale. In the supercell, the DFT code's search for a lower state of the electrons was off. Satellites, vibrations and surfaces are left out.", "The remaining notes are on the crystal's structure and ground state.", "The ground state's band edges weren't searched for again with spin–orbit coupling, so its gap with that may be too wide. The ground state's two gaps alone don't show whether spin–orbit coupling has inverted the bands.", "r²SCAN can choose the wrong magnetic order, or give one to a crystal that really has none."], "structure": {"cell": {"a": 13.318, "b": 3.954, "c": 11.894, "beta": 118.65}, "sites": [["Gd", "4i", 0.1212, 0, 0.4404], ["Gd", "4i", 0.1292, 0, 0.9024], ["Gd", "4i", 0.3472, 0, 0.7953], ["Bi", "4i", 0.3797, 0, 0.3194], ["O", "4i", 0.0625, 0, 0.1957], ["O", "4i", 0.3105, 0, 0.5912], ["O", "4i", 0.3391, 0, 0.9874]], "relaxed_in": "r²SCAN", "starting_structure": "a calculated one from the Materials Project"}, "values": {"binding_energy_from_the_valence_band_top_eV": 530.2, "binding_energy_from_the_valence_band_top_by_site_eV": {"O1": 530.31, "O2": 530.01, "O3": 530.29}, "counted_from": "the valence band's top"}, "ground_state": {"method": "r²SCAN", "program": "dft", "energy_above_hull_meV_per_atom": 8, "magnetic_order": "antiferromagnetic"}, "notes_on_the_results": {"notes": ["The same calculation in plain r²SCAN gives a mean of 530.87 eV. Part of that difference is the core's own, and alike in all of the element's crystals.", "The remaining notes are on the crystal's structure and ground state.", "At its size, the gap in r²SCAN is typically 20 to 40% too narrow, by our tests, and can be under half the real one."]}, "run_times": {"this_property": ["HSE06 single point (28 atoms, 16 k-points, spin-polarised): 91 s on 16 vCPUs (AMD EPYC).", "PBEsol DFPT permittivity and Born charges with their ground state (28 atoms, 60 k-points, 360-point k-mesh for the field's response in a reduced basis, spin-polarised): 38 min on 32 vCPUs (Intel Xeon).", "pydefect, image-charge correction: 2 s on 4 vCPUs (AMD EPYC).", "HSE06 ΔSCF core-level binding energy from a ground state and a core-hole run, 3 runs (56 atoms, 8 k-points, spin-polarised): 1.7 to 2.1 h each on 32 vCPUs (Intel Xeon), summing to 5.5 h.", "r²SCAN single point (28 atoms, 16 k-points, spin-polarised): 16 s on 16 vCPUs (AMD EPYC).", "r²SCAN ΔSCF core-level binding energy from a ground state and a core-hole run, 3 runs (56 atoms, 8 k-points, spin-polarised): 4.8 to 5.6 min each on 16 vCPUs (AMD EPYC), summing to 16 min.", "Together these used 201 vCPU-hours."]}}